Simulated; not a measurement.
{"formula": "Nd2Co3Ge5", "space_group": "Ibam", "property": "Bader charges", "method": {"name": "r²SCAN, with Bader's analysis of the density", "program": "our DFT code", "known_error": "In our tests on ten compounds of lanthanides with 4f in the core, our DFT code's charge on the lanthanide was 0.03 to 0.08 e higher than VASP's, and no other element's differed by more."}, "notes": ["Sites are numbered by element in the order of the structure's list, and are given only where an element's atoms differ by 0.05 e or more.", "A Bader charge is not an oxidation state: in a salt it's usually smaller, and in an alloy it also counts how the atoms share the space.", "Our own script averages the atoms' charges, and gives any maximum of the density on a bond between two like atoms of a non-metal or metalloid to those atoms.", "Electrons between the atoms, as in an electride, count as an atom's unless the density has a maximum there.", "The remaining notes are on the crystal's structure and ground state.", "Nd is calculated as trivalent, with its 4f electrons held in the core, so their moment and levels are left out. Its PAW file is pslibrary's, regenerated with an added f projector that was set by agreement with VASP.", "r²SCAN puts the magnetic metals Cr, Fe and Co too low in energy beside many of their compounds, so one that has been made can seem unstable, most of all where that element is among its competing phases.", "r²SCAN can give a metal moments that are too large, or that the real one lacks, and can choose the wrong order."], "caution": "The crystal's structure or ground state is in some doubt; see the notes after the results.", "values": {"mean_charges_e": {"Nd": 1.53, "Co": -0.36, "Ge": -0.4}, "charges_of_unlike_sites_e": {"Co1": -0.16, "Co2": -0.46, "Ge1": -0.31, "Ge2": -0.37, "Ge3": -0.47}, "mean_basin_volumes_Å3": {"Nd": 18.6, "Co": 14.1, "Ge": 17.9}}, "structure": {"cell": {"a": 9.72, "b": 11.806, "c": 5.888}, "sites": [["Nd", "8j", 0.2383, 0.367, 0], ["Co", "4a", 0, 0, 0.25], ["Co", "8j", 0.1074, 0.6362, 0], ["Ge", "4b", 0.5, 0, 0.25], ["Ge", "8g", 0, 0.2355, 0.25], ["Ge", "8j", 0.1573, 0.0987, 0]], "relaxed_in": "r²SCAN", "starting_structure": "a calculated one from the Materials Project"}, "ground_state": {"method": "r²SCAN", "program": "our DFT code", "energy_above_hull_meV_per_atom": 5, "magnetic_order_without_4f_moments": "ferromagnetic", "kind_of_order_is_decided_in_this_method": false}, "notes_on_the_results": {"notes": ["The remaining notes are on the crystal's structure and ground state.", "The crystal's relaxation began in space group C2/c with 20 atoms in the primitive cell, and ended within 0.03 Å of the higher symmetry of space group Ibam.", "The magnetic order is undecided, since the lowest states are too close to rank with confidence."]}, "run_times": {"this_property": ["Our DFT code, r²SCAN single point with Bader charges (20 atoms, 320 k-points, spin-polarised): 1.9 min on 16 vCPUs (AMD EPYC)."]}}